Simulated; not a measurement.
{"formula": "Mn", "space_group": "P4_132", "property": "shifts of the vibrations at Γ with pressure", "method": {"name": "harmonic modes at Γ, from force constants by displacements in r²SCAN, in cells with 2% less and more volume, with the shape and atoms relaxed, in the same magnetic order", "program": "The DFT code, with our own scripts for the modes and their slopes", "known_error": "In our only test on a metal, Sb, the slope was nearly twice the measured one, while in 14 insulators without moments, half of 62 measured slopes, all under 10 cm⁻¹ per GPa, were met within 0.4."}, "notes": ["A Grüneisen parameter is −d ln ν/d ln V, and a slope is that times the frequency over the bulk modulus, both at zero pressure and 0 K.", "In our tests, two codes' Grüneisen parameters differed by up to 0.15 for lines above 170 cm⁻¹, and mostly by up to 0.4 for those from 90 to 150, and none under 90 was compared. For a line near 90 cm⁻¹ that pressure softens fast, they were −5.9 and −4.4.", "In our tests on 20 non-magnetic metals in r²SCAN, 1.5 times the k-points along each axis changed the highest line's Grüneisen parameter by 3% or less in 18, and by 10 and 14% in the other two.", "The magnetic order lowers the symmetry, and so splits some lines. Their means are given.", "The k-points can move a metal's low modes far: in our tests a denser mesh raised one by half in one metal, and made a large imaginary one real in another.", "The remaining notes are on the crystal's structure and ground state.", "A real form can lie above another if it is made at high pressure or temperature. DFT can also misrank two forms, as r²SCAN puts rutile above anatase, and hcp Co above bcc.", "r²SCAN can give a metal moments that are too large, or that the real one lacks, and can choose the wrong order.", "r²SCAN's large moments on Mn made several metals' volumes over 5% too large in our tests."], "caution": "Some of these results are doubtful; see the notes after them.", "structure": {"cell": {"a": 6.586}, "sites": [["Mn", "8c", 0.0594, 0.0594, 0.0594], ["Mn", "12d", 0.125, 0.1975, 0.4475]], "relaxed_in": "r²SCAN", "starting_structure": "a measured one from the Crystallography Open Database"}, "values": {"highest_mode_slope_cm-1_per_GPa": 4.7, "highest_mode_gruneisen_parameter": 1.17, "least_gruneisen_parameter_of_modes_from_50_cm-1": 0.9, "modes": [{"frequency_cm-1": 95, "symmetry": "T1", "allowed_in": "infrared", "gruneisen_parameter": 0.9, "slope_cm-1_per_GPa": 1.3}, {"frequency_cm-1": 134, "symmetry": "E", "allowed_in": "Raman", "gruneisen_parameter": 1.1, "slope_cm-1_per_GPa": 2.2}, {"frequency_cm-1": 148, "symmetry": "T2", "allowed_in": "Raman", "gruneisen_parameter": 1.1, "slope_cm-1_per_GPa": 2.5}, {"frequency_cm-1": 151, "symmetry": "A1", "allowed_in": "Raman", "gruneisen_parameter": 1.2, "slope_cm-1_per_GPa": 2.8}, {"frequency_cm-1": 158, "symmetry": "T1", "allowed_in": "infrared", "gruneisen_parameter": 1.0, "slope_cm-1_per_GPa": 2.4}, {"frequency_cm-1": 162, "symmetry": "T2", "allowed_in": "Raman", "gruneisen_parameter": 1.1, "slope_cm-1_per_GPa": 2.7}, {"frequency_cm-1": 163, "symmetry": "E", "allowed_in": "Raman", "gruneisen_parameter": 1.1, "slope_cm-1_per_GPa": 2.6}, {"frequency_cm-1": 166, "symmetry": "A2", "allowed_in": "neither Raman nor infrared", "gruneisen_parameter": 1.1, "slope_cm-1_per_GPa": 2.6}, {"frequency_cm-1": 175, "symmetry": "T1", "allowed_in": "infrared", "gruneisen_parameter": 0.99, "slope_cm-1_per_GPa": 2.5}, {"frequency_cm-1": 176, "symmetry": "E", "allowed_in": "Raman", "gruneisen_parameter": 1.12, "slope_cm-1_per_GPa": 2.9}, {"frequency_cm-1": 183, "symmetry": "T1", "allowed_in": "infrared", "gruneisen_parameter": 1.11, "slope_cm-1_per_GPa": 3.0}, {"frequency_cm-1": 184, "symmetry": "A2", "allowed_in": "neither Raman nor infrared", "gruneisen_parameter": 1.47, "slope_cm-1_per_GPa": 4.0}, {"frequency_cm-1": 191, "symmetry": "T2", "allowed_in": "Raman", "gruneisen_parameter": 1.3, "slope_cm-1_per_GPa": 3.6}, {"frequency_cm-1": 196, "symmetry": "E", "allowed_in": "Raman", "gruneisen_parameter": 1.19, "slope_cm-1_per_GPa": 3.4}, {"frequency_cm-1": 199, "symmetry": "T1", "allowed_in": "infrared", "gruneisen_parameter": 1.16, "slope_cm-1_per_GPa": 3.4}, {"frequency_cm-1": 201, "symmetry": "T2", "allowed_in": "Raman", "gruneisen_parameter": 1.27, "slope_cm-1_per_GPa": 3.7}, {"frequency_cm-1": 215, "symmetry": "T1", "allowed_in": "infrared", "gruneisen_parameter": 1.18, "slope_cm-1_per_GPa": 3.7}, {"frequency_cm-1": 220, "symmetry": "A2", "allowed_in": "neither Raman nor infrared", "gruneisen_parameter": 1.26, "slope_cm-1_per_GPa": 4.0}, {"frequency_cm-1": 223, "symmetry": "T2", "allowed_in": "Raman", "gruneisen_parameter": 1.45, "slope_cm-1_per_GPa": 4.7}, {"frequency_cm-1": 244, "symmetry": "T1", "allowed_in": "infrared", "gruneisen_parameter": 1.49, "slope_cm-1_per_GPa": 5.3}, {"frequency_cm-1": 247, "symmetry": "T2", "allowed_in": "Raman", "gruneisen_parameter": 1.11, "slope_cm-1_per_GPa": 4.0}, {"frequency_cm-1": 259, "symmetry": "A1", "allowed_in": "Raman", "gruneisen_parameter": 1.69, "slope_cm-1_per_GPa": 6.4}, {"frequency_cm-1": 271, "symmetry": "E", "allowed_in": "Raman", "gruneisen_parameter": 1.16, "slope_cm-1_per_GPa": 4.6}, {"frequency_cm-1": 276, "symmetry": "T2", "allowed_in": "Raman", "gruneisen_parameter": 1.17, "slope_cm-1_per_GPa": 4.7}], "bulk_modulus_GPa": 68}, "measured": ["Measured on Mn (I-43m): bulk modulus 131 GPa (powder, X-ray diffraction in a diamond anvil cell to 42 GPa).", "Measured on Mn (I-43m): bulk modulus 124 GPa (compressibility).", "Measured on Mn (cubic, I-43m): bulk modulus 125 GPa (293 K, adiabatic)."], "ground_state": {"method": "r²SCAN", "program": "dft", "energy_above_hull_meV_per_atom": 21, "magnetic_order": "antiferromagnetic"}, "notes_on_the_results": {"notes": ["In frozen waves, with the same functional and other k-points, the mode nearest to the one at 271 cm⁻¹ lies at 258, so that frequency is doubtful.", "If it's really a metal, free electrons largely hide the infrared lines.", "A separate calculation of its harmonic spectrum, by frozen waves, found no imaginary mode at its own wavevectors.", "The remaining notes are on the crystal's structure and ground state.", "Its volume ends 13% larger than in the measured structure from which it began, which is beyond the usual error.", "The crystal lies 21 meV per atom above another structure of this formula, in space group Im-3m.", "A non-collinear magnetic order, of which none was calculated, is likely to be lower.", "In its magnetic order, a distortion strains the crystal by up to 0.9% and shifts atoms by up to 0.04 Å, which is averaged out in the structure that is given."]}, "run_times": {"this_property": ["r²SCAN relaxation in a fixed cell, 5 runs (20 atoms, 320 k-points, spin-polarised): from 86 s (1 step) to 2.6 min (3 steps) on 16 vCPUs (AMD EPYC), summing to 10 min.", "r²SCAN finite-difference Γ-point phonons with their ground state, 3 runs (20 atoms, 320 k-points, spin-polarised): 92 min to 3.1 h each on 16 vCPUs, summing to 6.6 h.", "Together these used 108 vCPU-hours."]}}